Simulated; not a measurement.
{"formula": "Pb5Zr4TiO15", "space_group": "Cm", "property": "Seebeck coefficient against doping and temperature", "of": {"carriers": "holes"}, "method": {"name": "Boltzmann equation at a constant relaxation time, on r²SCAN's bands with spin–orbit coupling", "program": "The DFT code and BoltzTraP2 26.3.1", "known_error": "In our only tests with gaps over 1 eV in r²SCAN, on three oxides and TiCoSb, whose gaps reach 2.2 eV, it fell short of all 14 measured coefficients, typically by a third. Our checks add no k-points between the lines that a note describes, so a value can occasionally be off by several times what they show, above all where many bands cross near an edge, as in a supercell."}, "notes": ["Each mass is that of one parabolic band with as many holes and the same conductivity or Seebeck coefficient.", "The values without an axis are for grains of all orientations side by side. In so low a symmetry the axes are the conductivity's principal ones, which are found anew at each doping and temperature.", "While one sign of carrier conducts, the coefficient depends on how the relaxation time changes with energy, and not on its length. The second set of values has scattering in proportion to the density of states, which in doped crystals missed measurements by more, nearly always falling short, and sometimes had the wrong sign.", "The highest power factor is sought among the dopings of 10¹⁷ to 10²¹ per cm³ that give the coefficient the carriers' own sign, and leave the Fermi level within 0.5 eV of the gap.", "Doping only moves the Fermi level in the static crystal's bands, which is crude at 10²¹ per cm³. Phonon drag and polarons are left out, and whether the crystal can be so doped or so heated isn't calculated.", "The remaining notes are on the crystal's structure and ground state.", "In a wide-gap oxide of Ti, V, Nb, Ta, Mo or W, the gap in r²SCAN is typically 0 to 15% below the measured edge of absorption, by our tests.", "With spin–orbit coupling a gap in r²SCAN is usually too narrow, so it needn't be nearer the real one than the gap without."], "values": {"net_doping_per_cm3": [1e+18, 1e+19, 1e+20, 1e+21], "seebeck_coefficient_microvolt_per_K": {"300 K": [538, 342, 172, 57], "600 K": [653, 456, 265, 110], "900 K": [719, 521, 326, 152]}, "seebeck_coefficient_with_scattering_by_density_of_states_microvolt_per_K": {"300 K": [456, 260, 85, 23], "600 K": [564, 367, 180, 47], "900 K": [631, 433, 240, 75]}, "seebeck_coefficient_by_axis_microvolt_per_K": {"best conducting": {"300 K": [494, 297, 115, 67], "600 K": [699, 500, 304, 119], "900 K": [743, 544, 347, 156]}, "second": {"300 K": [569, 375, 200, 58], "600 K": [655, 460, 279, 108], "900 K": [728, 530, 333, 149]}, "third": {"300 K": [602, 407, 228, -18], "600 K": [595, 394, 187, 75], "900 K": [655, 457, 265, 147]}}, "conductivity_over_relaxation_time_1e18_per_ohm_m_s": {"300 K": [0.027, 0.27, 2.5, 17], "600 K": [0.021, 0.21, 2.0, 16], "900 K": [0.017, 0.17, 1.7, 14]}, "conductivity_over_relaxation_time_by_axis_1e18_per_ohm_m_s": {"best conducting": {"300 K": [0.042, 0.41, 3.1, 26], "600 K": [0.023, 0.23, 2.3, 23], "900 K": [0.021, 0.21, 2.1, 20]}, "second": {"300 K": [0.021, 0.21, 2.2, 22], "600 K": [0.022, 0.22, 2.2, 19], "900 K": [0.019, 0.19, 1.9, 16]}, "third": {"300 K": [0.018, 0.18, 2.1, 3.3], "600 K": [0.018, 0.18, 1.5, 4.8], "900 K": [0.011, 0.11, 0.96, 5.3]}}, "fermi_level_below_the_valence_band_top_eV": {"300 K": [-0.09, -0.03, 0.04, 0.19], "600 K": [-0.26, -0.14, -0.01, 0.17], "900 K": [-0.45, -0.27, -0.09, 0.13]}, "conductivity_mass_in_electron_masses": {"300 K": [1.0, 1.1, 1.1, 1.7], "600 K": [1.3, 1.3, 1.4, 1.8], "900 K": [1.7, 1.7, 1.7, 2.0]}, "seebeck_mass_in_electron_masses": {"300 K": [1.4, 1.4, 1.6, 1.9], "600 K": [1.7, 1.7, 1.8, 2.0], "900 K": [1.9, 1.9, 1.9, 2.1]}, "highest_power_factor_over_relaxation_time_1e10_W_per_m_K2_s": {"300 K": 7.9, "600 K": 20, "900 K": 32}, "doping_at_that_power_factor_per_cm3": {"300 K": 2e+20, "600 K": 6e+20, "900 K": 1e+21}, "seebeck_coefficient_at_that_power_factor_microvolt_per_K": {"300 K": 133, "600 K": 140, "900 K": 155}, "gap_of_these_bands_eV": 3.12}, "structure": {"cell": {"a": 5.959, "b": 5.865, "c": 20.567, "beta": 90.74}, "sites": [["Pb", "2a", 0, 0, 0], ["Pb", "2a", 0.0004, 0, 0.204], ["Pb", "2a", -0.0019, 0, 0.7963], ["Pb", "2a", -0.0017, 0, 0.408], ["Pb", "2a", 0.9945, 0, 0.5936], ["Zr", "2a", 0.4425, 0, 0.704], ["Zr", "2a", 0.4457, 0, 0.315], ["Zr", "2a", 0.4443, 0, 0.9077], ["Zr", "2a", 0.4455, 0, 0.1115], ["Ti", "2a", 0.468, 0, 0.5099], ["O", "2a", 0.3956, 0, 0.6049], ["O", "2a", 0.4003, 0, 0.0126], ["O", "2a", 0.4, 0, 0.421], ["O", "2a", 0.3993, 0, 0.8088], ["O", "2a", 0.402, 0, 0.2165], ["O", "4b", 0.1554, 0.2525, 0.5147], ["O", "4b", 0.1613, 0.2368, 0.7122], ["O", "4b", 0.1637, 0.2364, 0.1196], ["O", "4b", 0.1655, 0.2375, 0.3231], ["O", "4b", 0.1624, 0.2363, 0.9157]], "relaxed_in": "r²SCAN", "starting_structure": "a calculated one from the Materials Project"}, "ground_state": {"method": "r²SCAN", "program": "dft", "energy_above_hull_meV_per_atom": 34, "magnetic_order": "none"}, "notes_on_the_results": {"notes": ["The bands have a gap of 3.12 eV, against a gap of 3.32 eV without spin–orbit coupling.", "The sums count the calculated bands' states within 1.2 eV of the band edges, with BoltzTraP2's limit on the Fermi function's argument (fd._FD_XMAX) set to 60. For the second set, our script finds the mean squared velocity at each energy in bins of 0.005 meV, on up to eight randomly shifted k-meshes.", "BoltzTraP2 interpolated the bands from 1,877 k-points that symmetry leaves distinct, and misses further points near the edges by about 1 meV. The crystal's lattice planes lie up to 20.6 Å apart, so each k-point near a band edge was put on a line of 16 across the zone, at right angles to those planes. As a check, the sums were repeated with lines of half as many, and with a Fourier series that is smoother from one line to the next, each time with other random shifts. That changes the given tables of Seebeck coefficients and conductivities by 4% or less, with a coefficient's size taken as at least 86 μV/K and at most 500."]}, "run_times": {"this_property": ["r²SCAN+SOC single point with band energies, 3 runs (25 atoms, 32 k-points): from 82 s (bands at 41 k-points) to 2.6 min (bands at 142 k-points) on 16 vCPUs (AMD EPYC), summing to 6.0 min.", "r²SCAN+SOC single point with band energies, 10 runs (25 atoms, 32 k-points): from 3.6 min to 12 min (both of those: bands at 162 k-points) on 16 vCPUs (Intel Xeon), summing to 73 min.", "BoltzTraP2, band interpolation and Boltzmann transport, 2 runs (25 atoms, 42 bands, 1,877 irreducible k-points): 3.0 to 4.2 min each on 16 vCPUs.", "BoltzTraP2, band interpolation and Boltzmann transport (25 atoms, 42 bands, 945 irreducible k-points): 63 s on 4 vCPUs (Intel Xeon).", "Together these used 23 vCPU-hours."]}}